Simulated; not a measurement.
{"material": "amorphous SiO₂/largely crystalline HfO₂ with an oxide layer of Y", "family": "dipole layers between amorphous silica and largely crystalline hafnia", "design": {"dopant": "Y", "codopant": null, "share": 50}, "added_cations_1e14_per_cm2": {"Y": 7.26}, "method": "Learned potentials made this structure. NEP89 quenched the two films, and PET-MAD relaxed them, and then, with every mass set to 25 u, melted the middle of the stack at 5000 K, held it at 3200 K for 4.5 ps, cooled it to 1400 K in 9 ps and then to 100 K, and relaxed it. r²SCAN at 500 eV (PAW, Γ point, dipole correction) then relaxed it for up to 12 steps, towards 0.12 eV/Å. Atoms tagged 0 stayed where the potentials put them, and those tagged 2 moved as one body. The undoped stacks' and crystalline oxides' values were calculated beforehand in the DFT code, with the same PAW files. A threshold shift is the vacuum step of a blank, which is the same stack with a layer of HfO₂, less this stack's.", "check_against_measurements": "This method missed its check: for six elements, differences between mean shifts were 0.32 V off, where 0.25 was allowed and predicting no change gives 0.44. That supports a large change's direction, and not its size. The other quantities are unchecked. Measured with Y alone, in other stacks: −0.14 V for 0.1 nm of its oxide, and −0.22 V for 0.7 nm (Zheng et al., IEEE Transactions on Electron Devices, 2022).", "limits": "There is no silicon channel, gate metal or fixed charge, and the layer was put at the interface by hand. The potentials have no explicit long-range electrostatics. PET-MAD's energies favour large dipoles more than r²SCAN's do, so it probably exaggerates differences between layers. The slab's free faces can set its gap. The melt's height is fixed by an assumed volume for each oxide, which the added thickness mostly repeats.", "note": "This is one small glass. Its step scatters from glass to glass by 0.6 to 1.2 V, depending on the layer, so only the mean of many is a prediction. A state's shares are as the DFT code divides it among the atoms, and another division would give other shares.", "zero_of_the_shifts": "The blank only adds HfO₂ to HfO₂, which should shift nothing, yet its vacuum step lies 0.26 ± 0.05 V from that of the stack with no layer, for an unknown cause. So the zero of these shifts is unsure by about that much, and those from the blank were mostly more negative than the measured ones.", "threshold_shift_of_all_cells_V": {"mean": -0.468, "standard_error": 0.07, "cells": 128, "mean_from_the_stack_with_no_layer": -0.203}, "r2SCAN": {"vacuum_step_hafnia_less_silica_eV": -1.896, "slab_gap_eV": 4.0, "highest_filled_state_shares": {"O": 0.96, "Si": 0.0, "Hf": 0.03, "Y": 0.02}, "lowest_empty_state_shares": {"O": 0.42, "Si": 0.0, "Hf": 0.54, "Y": 0.05}, "threshold_shift_V": 0.88, "largest_force_left_eV_per_angstrom": 0.091, "dopants": {"Y": {"effective_coordination_number": 5.15, "oxygen_bond_angstrom": 2.27, "share_of_its_oxygens_on_Si": 0.36, "share_of_its_oxygens_on_Hf": 0.7}}, "Si_O_Si_bridges": 43, "oxygens_on_one_Si": 10, "O_O_bonds": 0}, "structure_from_the_learned_potentials": {"cell_angstrom": [10.5, 10.5, 29.0], "elements": "O Si O O O Si Si Si Si O O Si O O O O Si O O O O O O Si O Si O O O O O Si O O O O Si O O Si O O Si O Si Si O O O Si Si Si Si O Si Si O Si O O O Si Si O O O O O O O O O O Hf O O O Hf Hf Hf O O O Hf O O O O Hf Hf Hf Hf O Hf Hf O O O O O Hf Hf O O O Hf Hf Hf O O O O O O O Hf O O O O O O O Hf O O Hf Hf Hf O O Hf O O O O Hf O O O O O O Hf O Y O Y Y Y Y Y O O O O O O O O O Y Y O", "tags": "10011101111111000001100011010111011110101011100001010001110100000111000122221112212121111111212211222121222122221112111221121212211122112211221211111111111111111111", "positions_angstrom": [[4.282, 0.016, 12.326], [4.524, 10.298, 5.763], [1.972, 4.996, 6.309], [3.239, 10.416, 9.774], [2.366, 4.462, 15.28], [4.501, 3.285, 11.78], [3.104, 3.962, 6.879], [7.963, 6.483, 11.256], [3.796, 7.564, 12.945], [0.876, 8.044, 10.491], [8.061, 6.365, 12.863], [0.756, 1.829, 12.403], [3.744, 2.15, 10.914], [7.93, 2.482, 10.225], [4.598, 0.019, 7.401], [3.506, 0.895, 5.1], [0.924, 6.164, 6.774], [7.426, 4.479, 6.156], [9.435, 8.549, 8.473], [3.51, 6.062, 13.412], [7.529, 0.457, 12.035], [1.912, 10.171, 6.704], [0.801, 6.593, 8.343], [9.848, 1.529, 6.107], [1.248, 3.336, 12.126], [3.602, 4.707, 14.279], [3.828, 8.836, 5.539], [9.64, 4.141, 13.451], [4.62, 3.964, 6.212], [3.637, 3.558, 13.132], [5.084, 6.469, 9.173], [10.339, 7.494, 9.345], [3.237, 8.404, 8.057], [9.851, 4.212, 10.741], [4.375, 7.575, 11.449], [0.664, 1.602, 13.998], [3.32, 0.625, 11.229], [7.57, 10.186, 7.356], [1.793, 0.643, 11.906], [2.565, 8.672, 6.583], [9.893, 1.486, 11.644], [9.697, 3.078, 6.514], [0.083, 4.469, 12.144], [6.899, 7.601, 10.861], [5.426, 7.634, 10.242], [2.15, 1.126, 5.982], [9.974, 0.565, 7.42], [9.91, 5.659, 6.39], [6.497, 2.114, 6.743], [4.753, 4.888, 9.14], [7.138, 0.727, 6.172], [8.475, 1.114, 10.953], [8.919, 4.444, 6.862], [8.658, 4.427, 8.48], [4.135, 9.626, 8.686], [8.434, 3.988, 10.004], [5.409, 9.03, 9.441], [0.881, 7.526, 12.044], [6.092, 4.233, 8.358], [2.26, 8.179, 12.749], [2.488, 2.455, 6.878], [8.942, 10.105, 8.238], [6.124, 3.7, 6.815], [1.508, 7.546, 6.1], [8.492, 1.073, 5.328], [7.422, 4.988, 10.819], [8.751, 0.105, 9.734], [9.256, 6.747, 10.31], [3.309, 4.565, 8.344], [6.03, 0.002, 5.227], [0.724, 1.404, 5.25], [4.612, 4.49, 10.701], [3.736, 2.74, 22.082], [5.486, 3.856, 22.364], [0.239, 5.266, 21.882], [5.479, 5.227, 23.833], [10.408, 0.007, 18.559], [7.182, 0.249, 19.816], [6.693, 1.45, 16.559], [7.238, 1.273, 23.473], [7.236, 0.016, 21.891], [8.756, 9.241, 20.172], [1.985, 10.477, 23.845], [9.287, 9.856, 16.912], [7.233, 7.99, 22.074], [5.556, 9.201, 20.184], [0.188, 4.392, 17.842], [5.354, 3.913, 20.236], [1.362, 6.681, 16.882], [3.819, 10.285, 19.714], [4.388, 2.863, 18.621], [0.27, 8.681, 19.435], [3.724, 5.267, 21.882], [0.234, 5.264, 19.652], [8.989, 3.855, 22.367], [8.982, 5.23, 23.834], [2.097, 9.19, 20.228], [4.394, 1.957, 16.796], [8.991, 10.477, 23.843], [5.486, 10.478, 23.847], [5.483, 9.108, 22.374], [2.737, 0.875, 16.877], [3.733, 0.016, 21.89], [9.628, 6.947, 19.418], [0.238, 2.74, 22.084], [3.729, 6.518, 23.467], [1.986, 3.857, 22.37], [5.959, 5.388, 16.743], [0.238, 0.018, 21.886], [0.232, 7.992, 22.077], [5.49, 2.42, 23.893], [1.978, 7.67, 23.897], [8.066, 1.96, 19.405], [9.167, 4.051, 20.21], [8.762, 1.412, 16.778], [3.737, 1.271, 23.473], [5.06, 4.736, 15.026], [6.373, 3.253, 17.751], [2.858, 1.492, 18.953], [1.989, 2.42, 23.9], [5.484, 7.668, 23.895], [5.623, 7.353, 17.033], [1.699, 6.674, 18.99], [7.231, 6.52, 23.463], [1.099, 1.959, 16.741], [7.229, 5.266, 21.878], [7.249, 3.892, 19.556], [8.984, 9.108, 22.37], [0.238, 1.269, 23.474], [8.425, 8.038, 16.815], [4.143, 4.786, 17.986], [4.46, 8.745, 15.995], [7.24, 2.741, 22.08], [8.979, 7.67, 23.894], [2.948, 7.397, 16.127], [5.383, 1.229, 19.517], [1.982, 9.108, 22.37], [3.731, 7.991, 22.083], [9.804, 9.55, 15.09], [0.099, 6.08, 15.508], [1.983, 5.228, 23.844], [8.987, 2.421, 23.9], [2.023, 4.277, 20.208], [0.232, 6.522, 23.467], [10.298, 8.215, 12.993], [1.108, 9.88, 13.968], [7.327, 10.09, 17.951], [0.427, 3.644, 15.373], [3.534, 5.81, 19.77], [8.992, 7.27, 14.742], [7.493, 7.732, 18.681], [7.265, 4.24, 13.708], [7.542, 5.457, 15.539], [5.935, 2.877, 12.408], [5.846, 10.378, 15.578], [0.818, 5.91, 12.173], [4.703, 8.304, 14.044], [3.747, 9.732, 17.798], [6.942, 2.312, 14.854], [0.496, 8.419, 17.421], [7.064, 5.602, 18.579], [10.154, 2.157, 18.438], [5.99, 0.754, 13.388], [2.796, 10.103, 15.365]]}, "structure_after_r2SCAN": {"cell_angstrom": [10.5, 10.5, 29.0], "elements": "O Si O O O Si Si Si Si O O Si O O O O Si O O O O O O Si O Si O O O O O Si O O O O Si O O Si O O Si O Si Si O O O Si Si Si Si O Si Si O Si O O O Si Si O O O O O O O O O O Hf O O O Hf Hf Hf O O O Hf O O O O Hf Hf Hf Hf O Hf Hf O O O O O Hf Hf O O O Hf Hf Hf O O O O O O O Hf O O O O O O O Hf O O Hf Hf Hf O O Hf O O O O Hf O O O O O O Hf O Y O Y Y Y Y Y O O O O O O O O O Y Y O", "tags": "10011101111111000001100011010111011110101011100001010001110100000111000122221112212121111111212211222121222122221112111221121212211122112211221211111111111111111111", "positions_angstrom": [[4.529, 0.053, 12.203], [4.524, 10.298, 5.763], [1.972, 4.996, 6.309], [3.294, 10.471, 9.753], [2.724, 4.722, 15.337], [4.635, 3.364, 11.767], [3.104, 3.962, 6.879], [8.117, 6.545, 11.222], [4.089, 7.637, 12.839], [1.032, 8.176, 10.381], [8.115, 6.587, 12.824], [0.963, 1.885, 12.316], [3.893, 2.224, 10.893], [8.113, 2.507, 10.279], [4.598, 0.019, 7.401], [3.506, 0.895, 5.1], [0.924, 6.164, 6.774], [7.426, 4.479, 6.156], [9.435, 8.549, 8.473], [3.812, 6.155, 13.362], [7.82, 0.492, 12.118], [1.912, 10.171, 6.704], [0.801, 6.593, 8.343], [9.848, 1.529, 6.107], [1.502, 3.367, 11.991], [3.933, 4.834, 14.259], [3.828, 8.836, 5.539], [9.92, 4.311, 13.229], [4.62, 3.964, 6.212], [3.803, 3.637, 13.16], [5.089, 6.484, 9.014], [10.428, 7.562, 9.329], [3.237, 8.404, 8.057], [10.148, 4.226, 10.537], [4.638, 7.533, 11.352], [0.857, 1.706, 13.91], [3.509, 0.685, 11.183], [7.57, 10.186, 7.356], [2.017, 0.682, 11.912], [2.565, 8.672, 6.583], [10.15, 1.5, 11.503], [9.697, 3.078, 6.514], [0.388, 4.549, 11.928], [7.087, 7.525, 10.511], [5.562, 7.614, 10.06], [2.15, 1.126, 5.982], [9.974, 0.565, 7.42], [9.91, 5.659, 6.39], [6.497, 2.114, 6.743], [4.761, 4.905, 9.105], [7.138, 0.727, 6.172], [8.674, 1.128, 10.954], [8.919, 4.444, 6.862], [8.658, 4.427, 8.48], [4.135, 9.626, 8.686], [8.644, 3.993, 10.01], [5.461, 9.051, 9.36], [1.172, 7.581, 11.9], [6.092, 4.233, 8.358], [2.557, 8.244, 12.598], [2.488, 2.455, 6.878], [8.942, 10.105, 8.238], [6.124, 3.7, 6.815], [1.508, 7.546, 6.1], [8.492, 1.073, 5.328], [7.707, 4.958, 10.959], [8.786, 0.099, 9.735], [9.478, 6.771, 10.385], [3.309, 4.565, 8.344], [6.03, 0.002, 5.227], [0.724, 1.404, 5.25], [4.704, 4.58, 10.692], [4.31, 2.842, 21.828], [6.06, 3.959, 22.109], [0.813, 5.369, 21.628], [6.053, 5.33, 23.578], [11.11, 0.075, 18.22], [7.711, 0.326, 19.569], [7.181, 1.524, 16.386], [7.812, 1.376, 23.219], [7.81, 0.119, 21.637], [9.334, 9.375, 19.866], [2.558, 10.579, 23.591], [9.756, 9.9, 16.743], [7.807, 8.093, 21.82], [6.119, 9.269, 19.938], [0.717, 4.554, 17.58], [5.905, 3.992, 20.01], [1.83, 6.538, 16.591], [4.356, 10.371, 19.48], [4.861, 2.947, 18.446], [0.872, 8.692, 19.116], [4.298, 5.37, 21.628], [0.768, 5.352, 19.426], [9.563, 3.957, 22.112], [9.556, 5.332, 23.579], [2.667, 9.243, 19.984], [4.836, 2.055, 16.621], [9.565, 10.58, 23.589], [6.06, 10.58, 23.592], [6.057, 9.21, 22.119], [3.168, 0.976, 16.71], [4.307, 0.118, 21.635], [10.138, 7.011, 19.283], [0.812, 2.842, 21.83], [4.303, 6.621, 23.213], [2.56, 3.96, 22.116], [6.415, 5.468, 16.591], [0.811, 0.12, 21.631], [0.806, 8.094, 21.823], [6.064, 2.522, 23.639], [2.552, 7.773, 23.643], [8.599, 2.023, 19.175], [9.724, 4.107, 19.952], [9.282, 1.514, 16.593], [4.311, 1.373, 23.219], [5.435, 4.82, 14.896], [6.865, 3.334, 17.545], [3.352, 1.568, 18.791], [2.562, 2.522, 23.646], [6.058, 7.77, 23.641], [6.043, 7.426, 16.87], [2.191, 6.775, 18.751], [7.805, 6.623, 23.208], [1.614, 2.15, 16.525], [7.802, 5.368, 21.624], [7.781, 3.955, 19.315], [9.558, 9.21, 22.115], [0.812, 1.371, 23.219], [8.85, 8.087, 16.679], [4.644, 4.877, 17.797], [4.871, 8.8, 15.842], [7.814, 2.843, 21.825], [9.553, 7.772, 23.64], [3.366, 7.472, 15.939], [5.908, 1.313, 19.271], [2.556, 9.21, 22.116], [4.305, 8.093, 21.829], [10.122, 9.656, 14.905], [0.466, 6.122, 15.256], [2.556, 5.33, 23.59], [9.561, 2.523, 23.646], [2.594, 4.371, 19.951], [0.806, 6.624, 23.213], [10.619, 8.204, 12.92], [1.452, 9.932, 13.852], [7.818, 10.211, 17.698], [0.758, 3.734, 15.156], [4.056, 5.957, 19.527], [9.31, 7.32, 14.611], [8.007, 7.795, 18.564], [7.539, 4.317, 13.528], [7.974, 5.459, 15.382], [6.078, 2.95, 12.356], [6.231, 10.464, 15.452], [1.192, 5.957, 11.922], [5.036, 8.415, 13.873], [4.202, 9.802, 17.594], [7.353, 2.387, 14.687], [0.917, 8.352, 17.143], [7.554, 5.688, 18.394], [10.678, 2.214, 18.205], [6.191, 0.834, 13.329], [3.174, 10.218, 15.196]]}, "run_times": ["melt and quench of 2 cells with the learned potential PET-MAD, 64 runs (164 atoms): 2,638 to 8,267 s each on 4 vCPUs (AMD EPYC, Intel Xeon).", "r²SCAN relaxation, 128 runs (164 atoms): 107 to 719 s each on 16 vCPUs (AMD EPYC, Intel Xeon).", "HSE06 single point, 4 runs (164 atoms): 399 to 619 s each on 16 vCPUs (AMD EPYC, Intel Xeon)."]}